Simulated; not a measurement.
{"formula": "Sc5Hf3", "space_group": "Pmm2", "property": "plasma frequency and Fermi velocity", "method": {"name": "r²SCAN", "program": "The DFT code and BoltzTraP2 26.3.1", "known_error": "In our tests on 28 metals, its plasma frequencies missed the measured ones by 13% in the median and were mostly too high, most of all in the magnets Fe and FeSn, at 1.7 and 2.6 times the measured."}, "notes": ["BoltzTraP2 interpolated the bands from 1740 irreducible k-points. The sums over the Fermi surface are at 300 K, without spin–orbit coupling. The plasma frequency is Drude's, unscreened. All electrons are taken to have one mean free path λ, which isn't calculated. Correlations that make electrons heavier are left out.", "These are the figures of the magnetic order that is given, and can change much with that order.", "The remaining notes are on the crystal's structure and ground state.", "r²SCAN can give a metal moments that are too large, or that the real one lacks, and can choose the wrong order."], "values": {"plasma_frequency_eV": 2.16, "rms_fermi_velocity_1e5_m_per_s": 2.23, "resistivity_times_mean_free_path_1e-16_ohm_m2": 24.8, "lowest_plasma_frequency_eV": 1.73, "highest_plasma_frequency_eV": 2.78, "resistivity_times_mean_free_path_along_best_axis_1e-16_ohm_m2": 15.5, "resistivity_times_mean_free_path_along_worst_axis_1e-16_ohm_m2": 38.2, "spin_polarisation_of_current_percent": 0}, "structure": {"cell": {"a": 3.235, "b": 5.15, "c": 11.373}, "sites": [["Sc", "1a", 0, 0, 0], ["Sc", "1a", 0, 0, 0.4827], ["Sc", "1b", 0, 0.5, 0.6481], ["Sc", "1c", 0.5, 0, 0.7407], ["Sc", "1d", 0.5, 0.5, 0.9079], ["Hf", "1b", 0, 0.5, 0.1609], ["Hf", "1c", 0.5, 0, 0.2375], ["Hf", "1d", 0.5, 0.5, 0.3983]], "relaxed_in": "r²SCAN", "starting_structure": "a calculated one from the Alexandria database"}, "ground_state": {"method": "r²SCAN", "program": "dft", "energy_above_hull_meV_per_atom": 19, "magnetic_order": "ferrimagnetic"}, "notes_on_the_results": {"notes": ["The plasma frequency is 2.78 eV along a, 1.80 along b and 1.73 along c, with a root mean square of 2.16.", "The resistivity times λ is 15.5 × 10⁻¹⁶ Ω m² along a, 33.3 along b and 38.2 along c, with a harmonic mean of 24.8.", "The mean plasma frequency is 1.52 eV for the majority spin and 1.53 eV for the minority spin, which add in squares. In these sums the two spins have 0.42 and 0.42 states per eV and atom, with root-mean-square velocities of 2.23 and 2.23 × 10⁵ m/s. With one relaxation time, the current's spin polarisation is 0%."]}, "run_times": {"this_property": ["r²SCAN single point with band energies, 12 runs (16 atoms, 256 k-points, spin-polarised): from 1.8 min (bands at 48 k-points) to 5.0 min (bands at 320 k-points) on 16 vCPUs (AMD EPYC), summing to 46 min.", "BoltzTraP2, band interpolation and Boltzmann transport, 5 runs (16 atoms, 30 bands): from 5 s (48 irreducible k-points) to 34 s (1,740 irreducible k-points) on 4 vCPUs (AMD EPYC), summing to 62 s.", "Together these used 12 vCPU-hours."]}}